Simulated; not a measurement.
{"kind": "a ferroelectric domain wall in a random alloy", "material": "Al₀.₉₁₇Mg₀.₀₄₂Ti₀.₀₄₂N", "phase": "wurtzite (P6₃mc), whose non-polar parent has flat hexagonal layers. That phase is assumed, and needn't be the stable one, nor switch in practice", "condition": "on its own relaxed lattice", "wall": "180° wall on (11-20), the armchair inversion boundary", "method": "Plane-wave PAW DFT at 0 K, with no applied field and no zero-point energy, in the DFT code, whose builds are named with the runs below. The main method is r²SCAN+rVV10, on whose forces the structures were relaxed. The periodic cell has 240 sites and two walls, and is 23 Å long. It holds one random arrangement (number 1), with the guests spread evenly over the planes, and its lattice is the single domain's, relaxed in the host's shape. The wall's energy is the mean of four walls, from two cells in which the domains have changed places, so that the alloy's local preference for either domain cancels. One wall was then put at four places, 1.6 Å apart, which climbing elastic bands join, with the wall held flat, so that all the rows of atoms in one plane reverse together. A wall that moves row by row meets lower barriers. The learned potential PET-MAD proposed starts and steps. It relaxed 6 shaken copies of each single domain, 11 of each place of the wall and several starting paths for each band, and DFT tried the lowest. A copy of a single domain in which a row had reversed wasn't counted, though in a rich alloy one can be lower. The values in r²SCAN, PBEsol, LDA and HSE06 are single points on the main method's structures, stretched as each one's lattice of the pure host is, which tend to agree better than separate relaxations would. In a rich alloy the pure host's stretch leaves the other methods under stress. The DFT code's energies are on a shifted 2×2×1 k-mesh, at a cutoff of 540 eV (510 in HSE06). Its search for lower electronic states was on for each of those points, which were closed shells, without spin.", "numerical_checks": "One arrangement in a small cell is only a sample. Along one series of AlScN the wall's energy strayed from a smooth trend by up to about 20%. Barriers hold only for the cell that is named, since in AlN eight lone defects' effects on one changed by 100% of their mean size, on average, in a cell of twice the area.", "series": ["The 180° wall on (11-20), the armchair inversion boundary, in AlN alloyed with Mg and Ti in the ratio 1:1, in arrangement 1, changing the share of its Al that is replaced", "The 180° wall on (11-20), the armchair inversion boundary, in AlN with about 8% of its Al replaced, in arrangement 1, changing the guests"], "lab_check": "No measured barrier or binding energy was found, nor any directly measured wall energy, so those are unchecked. The main method met five of six marks on walls' structure and gap, which were set beforehand. At GaN's (10-10) wall one domain's Ga layers lie 7.5 pm along c from the other's N layers, against a measured 8 ± 1 (7% less), and the wall expands by 4.7 pm, against 0 ± 4, which is the miss (1.7% of the planes' spacing; Labat et al., doi:10.1021/acsnano.5b03857). That plane is lower than (11-20), as is seen. The gap there is unchanged within 0.4%, where luminescence suggests a fall of 0.55% (arXiv:1607.04036). That met its mark only barely, so small changes of a gap shouldn't be trusted. In GaN with 31% Sc, the steps between facing columns are 2% larger for the metals, and 15% smaller for N, than those imaged in a film that its authors modelled at that share (arXiv:2312.08645).", "wall_energy_mJ_per_m2": {"r²SCAN+rVV10": 279, "r²SCAN": 265, "PBEsol": 273, "LDA": 287, "HSE06": 268}, "mean_barrier_of_the_three_steps_in_both_directions_mJ_per_m2": {"r²SCAN+rVV10": 288, "r²SCAN": 289, "PBEsol": 263, "LDA": 275, "HSE06": 286}, "agreement": "The methods agree on the sign of the wall's energy, and span 8% of the largest value. The methods agree on the sign of the mean barrier to one step of the wall, and span 9% of the largest value.", "frame": "The wall lies in the xy plane, with the domain A above it and B below, and a step moves it upwards, so that B grows. From the non-polar parent, A's cations are shifted against its anions towards +x, and B's towards −x, and at a 90° wall both towards +z as well. A row is a line of atoms along x.", "steps": [{"band": 1, "cations_in_the_rows_that_reverse": {"Al": 8}, "barrier_upwards_and_downwards_eV": {"r²SCAN+rVV10": [2.028, 2.086], "r²SCAN": [2.04, 2.095], "PBEsol": [1.853, 1.907], "LDA": [1.912, 1.967], "HSE06": [2.01, 2.068]}}, {"band": 2, "cations_in_the_rows_that_reverse": {"Al": 7, "Mg": 1}, "barrier_upwards_and_downwards_eV": {"r²SCAN+rVV10": [1.852, 1.948], "r²SCAN": [1.866, 1.961], "PBEsol": [1.686, 1.785], "LDA": [1.743, 1.846], "HSE06": [1.832, 1.93]}}, {"band": 3, "cations_in_the_rows_that_reverse": {"Al": 7, "Ti": 1}, "barrier_upwards_and_downwards_eV": {"r²SCAN+rVV10": [1.933, 1.77], "r²SCAN": [1.947, 1.78], "PBEsol": [1.802, 1.647], "LDA": [1.841, 1.687], "HSE06": [1.941, 1.77]}}], "in_r²SCAN+rVV10": {"lattice_Å": {"a": 3.123, "c": 4.984}, "shift_between_the_domains_as_a_share_of_the_pure_host's": 0.994, "wall's_area_in_the_cell_Å2": 107.8, "pure_host's_wall_energy_mJ_per_m2": 299, "bonds_and_charges": {"about": "An ion's neighbours are the counter-ions within 1.27 times the mean of its three shortest bonds.", "in_a_single_domain": {"Al": {"ions_by_number_of_neighbours": {"4": 110}, "shortest_mean_longest_bond_Å": [1.828, 1.892, 1.947], "least_and_most_Bader_charge": [2.5, 2.5]}, "N": {"least_and_most_Bader_charge": [-2.5, -2.11]}, "Mg": {"ions_by_number_of_neighbours": {"4": 5}, "shortest_mean_longest_bond_Å": [1.999, 2.032, 2.065], "least_and_most_Bader_charge": [1.69, 1.7]}, "Ti": {"ions_by_number_of_neighbours": {"4": 5}, "shortest_mean_longest_bond_Å": [1.859, 1.919, 1.953], "least_and_most_Bader_charge": [2.04, 2.05]}}, "within_2.9_Å_of_the_walls": {"Al": {"ions_by_number_of_neighbours": {"4": 59}, "shortest_mean_longest_bond_Å": [1.794, 1.885, 1.984], "least_and_most_Bader_charge": [2.5, 2.5]}, "N": {"least_and_most_Bader_charge": [-2.51, -2.12]}, "Mg": {"ions_by_number_of_neighbours": {"4": 2}, "shortest_mean_longest_bond_Å": [1.958, 2.027, 2.102], "least_and_most_Bader_charge": [1.69, 1.7]}, "Ti": {"ions_by_number_of_neighbours": {"4": 3}, "shortest_mean_longest_bond_Å": [1.858, 1.916, 1.945], "least_and_most_Bader_charge": [2.05, 2.05]}}}}, "gap_on_the_k-mesh,_which_misses_Γ,_in_a_single_domain_and_with_the_walls_eV": {"r²SCAN+rVV10": [3.08, 2.95], "HSE06": [4.18, 4.03]}, "structure_in_r²SCAN+rVV10": {"about": "The atoms within 2.9 Å of the plane where the domains were joined, in Å.", "cell": [[9.967, 0.0, 0.0], [0.0, 10.818, 0.0], [0.009, 2.713, 23.498]], "atoms": ["Al -0.285 4.419 -2.351", "Al 2.184 6.249 -2.362", "N 0.294 6.208 -2.346", "N 2.806 4.423 -2.358", "Al -0.281 9.844 -2.331", "Al 2.215 0.806 -2.362", "N 0.331 0.815 -2.370", "N 2.810 9.838 -2.362", "Ti 4.749 4.413 -2.341", "Al 7.238 6.232 -2.353", "N 5.350 6.169 -2.245", "N 7.779 4.431 -2.384", "Al 4.713 9.842 -2.372", "Al 7.210 0.821 -2.367", "N 5.304 0.831 -2.363", "N 7.800 9.841 -2.353", "Al -0.265 1.739 -0.829", "Al 2.205 3.490 -0.802", "N 0.307 3.526 -0.823", "N 2.810 1.731 -0.828", "Al -0.258 7.151 -0.810", "Al 2.234 8.907 -0.828", "N 0.320 8.918 -0.819", "N 2.788 7.125 -0.823", "Al 4.712 1.703 -0.835", "Al 7.264 3.505 -0.821", "N 5.300 3.479 -0.766", "N 7.824 1.789 -0.933", "Al 4.702 7.156 -0.794", "Al 7.209 8.893 -0.826", "N 5.271 8.910 -0.845", "N 7.806 7.128 -0.840", "Al 0.411 9.856 0.822", "Al 2.820 0.786 0.808", "N -0.009 0.835 0.786", "N 2.345 9.817 0.817", "Al 0.390 4.448 0.832", "Al 2.883 6.204 0.831", "N -0.154 6.221 0.824", "N 2.317 4.426 0.824", "Al 5.412 9.791 0.818", "Mg 7.857 0.786 0.805", "N 4.804 0.766 0.800", "N 7.278 9.733 0.811", "Al 5.424 4.486 0.842", "Al 7.887 6.231 0.828", "N 4.792 6.216 0.827", "N 7.324 4.435 0.823", "Al 0.429 7.126 2.372", "Al 2.907 8.920 2.354", "N -0.169 8.929 2.359", "N 2.330 7.134 2.355", "Al 0.434 1.723 2.342", "Al 2.883 3.538 2.367", "N -0.171 3.513 2.369", "N 2.363 1.726 2.381", "Al 5.415 7.130 2.351", "Al 7.891 8.901 2.325", "N 4.790 8.927 2.370", "N 7.261 7.167 2.271", "Ti 5.356 1.722 2.372", "Al 7.893 3.542 2.397", "N 4.788 3.563 2.360", "N 7.224 1.765 2.473"]}, "run_times": ["r²SCAN+rVV10 relaxation of the unit cell, with starts or steps proposed by the learned potential PET-MAD, and its Berry phases (4 atoms): 26 s on 8 vCPUs (AMD EPYC).", "r²SCAN+rVV10 relaxations and elastic bands of a clean wall in the DFT code, with starts or steps proposed by the learned potential PET-MAD (60 atoms): 322 s on 8 vCPUs (AMD EPYC).", "r²SCAN+rVV10 single points, with a search for lower electronic states (60 atoms): 61 s on 8 vCPUs (AMD EPYC).", "r²SCAN+rVV10 relaxations of the alloy's two single domains, in the DFT code, with starts or steps proposed by the learned potential PET-MAD (240 atoms): 467 s on 16 vCPUs (Intel Xeon 6975P-C).", "r²SCAN+rVV10 relaxations of the alloy with the wall at one place, in the DFT code, with starts or steps proposed by the learned potential PET-MAD, 5 runs (240 atoms): 165 to 285 s each on 16 vCPUs (AMD EPYC, Intel Xeon).", "r²SCAN+rVV10 elastic bands of one step of the wall, in the DFT code, with starts or steps proposed by the learned potential PET-MAD, 3 runs (240 atoms): 1,609 to 4,075 s each on 16 vCPUs (AMD EPYC, Intel Xeon).", "r²SCAN+rVV10 single points, with a search for lower electronic states (240 atoms): 3,327 s on 16 vCPUs (Intel Xeon).", "r²SCAN relaxation of the unit cell, with starts or steps proposed by the learned potential PET-MAD, and its Berry phases (4 atoms): 22 s on 8 vCPUs (AMD EPYC).", "r²SCAN single points, with a search for lower electronic states (240 atoms): 2,059 s on 16 vCPUs (Intel Xeon).", "PBEsol relaxation of the unit cell, with starts or steps proposed by the learned potential PET-MAD, and its Berry phases (4 atoms): 20 s on 8 vCPUs (AMD EPYC).", "PBEsol single points, with a search for lower electronic states (240 atoms): 324 s on 16 vCPUs (AMD EPYC).", "LDA relaxation of the unit cell, with starts or steps proposed by the learned potential PET-MAD, and its Berry phases (4 atoms): 17 s on 8 vCPUs (AMD EPYC).", "LDA single points, with a search for lower electronic states (240 atoms): 270 s on 16 vCPUs (AMD EPYC).", "HSE06 relaxation of the unit cell, with starts or steps proposed by the learned potential PET-MAD (4 atoms): 19 s on 8 vCPUs (AMD EPYC).", "HSE06 single points, with a search for lower electronic states (240 atoms): 10,509 s on 16 vCPUs (Intel Xeon)."]}